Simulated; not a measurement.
{"formula": "Cu2BrCl3", "space_group": "C2/m", "property": "relaxed structure and formation energy", "method": {"name": "r²SCAN+rVV10", "program": "dft", "known_error": "On crystals of molecules or chains in our tests, it missed measured formation enthalpies by 0.07 eV per atom and volumes by 3% on average. Its competing phases and elements may have used any of our builds. Put on one zero, their energies agreed within 0.13 meV per atom in nine of ten, but about one magnetic run in fifty ended in another state."}, "notes": ["The hull is built from a list of measured and predicted phases of these elements, in the same method. Most of those were relaxed by a learned potential and then loosely by DFT, which in a few left the potential's cell as it was.", "In our tests the cohesive energies of 22 transition metals missed by 0.4 eV per atom on average, and a compound carries its elements' errors in proportion.", "A label such as Cu1 counts that element's sites, in the structure's order.", "The formation energy is relative to fcc Cu, solid Br₂ and Cl₂ molecules.", "Our list of phases has no other structure of this formula, so none was compared.", "Without a U, the gap in r²SCAN+rVV10 of a compound with moments on an open d shell can be several times too narrow.", "r²SCAN+rVV10 can choose the wrong magnetic order, or give one to a crystal that really has none."], "values": {"formation_energy_eV_per_atom": -0.701, "energy_above_hull_meV_per_atom": 8, "cohesive_energy_eV_per_atom": 2.98, "band_gap_eV": 0.37, "gap_is_direct": false, "least_direct_gap_eV": 0.86, "density_g_per_cm3": 3.93, "volume_Å3_per_atom": 22.08, "magnetic_order": "antiferromagnetic", "kind_of_order_is_decided_in_this_method": true, "net_moment_μB_per_formula_unit": 0.0, "dimensions_of_bonding": 1, "is_polar": false, "nearest_neighbours_Å": {"Cu–Cl": 2.27, "Cu–Br": 2.4}, "neighbours": {"Cu1": "4 Cl (2 at 2.27, 1 at 2.97 and 1 at 2.98 Å) and 2 Br at 2.40 Å", "Cu2": "5 Cl (2 at 2.29, 2 at 2.30 and 1 at 2.87 Å) and 1 Br at 3.03 Å [CuCl₅Br octahedron, uneven bonds, angles 86 to 94°]", "Br": "3 Cu (2 at 2.40 and 1 at 3.03 Å, the nearest two 88° apart)", "Cl1": "3 Cu (2 at 2.29 and 1 at 2.98 Å, the nearest two 94° apart)", "Cl2": "3 Cu (2 at 2.30 and 1 at 2.87 Å, the nearest two 94° apart)", "Cl3": "3 Cu (2 at 2.27 and 1 at 2.97 Å, the nearest two 95° apart)"}, "shortest_distances_of_other_pairs_Å": {"Cu–Cu": 3.35}, "lowest_mixture_of_other_formulas": [{"formula": "CuCl2", "space_group": "C2/m", "share_of_atoms": 0.75, "formation_energy_eV_per_atom": -0.804, "structure_is_from": "the Materials Project"}, {"formula": "CuBr2", "space_group": "C2/m", "share_of_atoms": 0.25, "formation_energy_eV_per_atom": -0.422, "structure_is_from": "the Materials Project"}], "energy_above_that_mixture_meV_per_atom": 8}, "structure": {"cell": {"a": 18.152, "b": 3.353, "c": 11.587, "beta": 131.28}, "sites": [["Cu", "4i", 0.1273, 0, 0.3719], ["Cu", "4i", 0.3732, 0, 0.1192], ["Br", "4i", 0.4307, 0, 0.5558], ["Cl", "4i", 0.0712, 0, 0.9406], ["Cl", "4i", 0.1818, 0, 0.8185], ["Cl", "4i", 0.3197, 0, 0.6903]], "relaxed_in": "r²SCAN+rVV10", "before_relaxation": {"source": "a calculated one from the Alexandria database", "space_group": "C2/m", "cell": {"a": 18.496, "b": 3.36, "c": 12.389, "beta": 124.6}, "sites": [["Cu", "4i", 0.1209, 0, 0.3734], ["Cu", "4i", 0.3682, 0, 0.1193], ["Br", "4i", 0.4399, 0, 0.5592], ["Cl", "4i", 0.0657, 0, 0.9203], ["Cl", "4i", 0.1939, 0, 0.8326], ["Cl", "4i", 0.3232, 0, 0.6797]]}}, "notes_on_the_results": {"notes": ["DFT reaches this structure both by itself and after a learned potential has taken the relaxation's first steps. No distortion of lower symmetry was looked for, except any that an order of spins or orbitals brings, so the crystal may be unstable against one.", "Through its 2 Br and 4 Cl, Cu1 shares edges with 6 Cu. Through its 1 Br and 5 Cl, Cu2 shares edges with 6 Cu.", "The strongest bonds, judged by their lengths, form chains, and the shortest contact between those is Cu–Cl at 2.97 Å.", "The band gap is indirect, from the zone-boundary point k = (1, 0, 0) to a point near k = (0, 0.24, 0). The least direct gap lies at the zone-boundary point k = (1, 0, 0). Here k is in the reciprocal axes of the conventional cell."]}, "run_times": {"relaxation_and_ground_state": ["The learned potential PET-MAD, first guess at the structure, which DFT may not use (12 atoms): 13 s on 4 vCPUs (AMD EPYC).", "r²SCAN+rVV10 single point, 9 runs (12 atoms): from 14 s (48 k-points, light settings) to 44 s (48 k-points, spin-polarised, light settings) on 4 vCPUs (Intel Xeon), summing to 4.9 min.", "r²SCAN+rVV10 single point, 30 runs (spin-polarised): from 6 s (12 atoms, 81 k-points, light settings) to 31 s (24 atoms, 40 k-points, light settings) on 16 vCPUs, summing to 7.8 min.", "r²SCAN+rVV10 relaxation, 6 runs (12 atoms, spin-polarised): from 12 s (48 k-points, 2 steps) to 1.9 min (180 k-points, 5 steps) on 16 vCPUs (Intel Xeon), summing to 4.1 min.", "r²SCAN+rVV10 single point with band energies, 2 runs (12 atoms, 180 k-points, spin-polarised): 33 s (bands at 21 k-points) and 53 s (bands at 140 k-points) on 16 vCPUs (Intel Xeon).", "Together these used 3.9 vCPU-hours."]}}